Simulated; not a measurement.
{"molecule": "AlCl3(PMe3)", "what": "The cross section and rate for the ionisation of trichloro(trimethylphosphine)aluminium by electrons, with its polarisability, in the gas", "formula": "C3H9AlCl3P", "ligands": {"PMe3": "trimethylphosphine"}, "about": "Each species is calculated as one molecule in vacuum, in its lowest form found. Molecules are chosen to fill series, and some have never been made.", "series": ["The ions of MCl3(PMe3), in the gas", "The ions of Al(PMe3)X3, in the gas", "The ions of AlCl3L (L neutral), in the gas"], "method": {"structure": "The lowest form found of the neutral, a singlet, from starts that the learned potential OrbMol-v2 proposed. It was relaxed in ωB97X-D3(BJ), in PySCF.", "cross_section": "The binary-encounter-Bethe (BEB) model of Kim and Rudd (Phys. Rev. A 50, 3954), a formula with no fitted constant, on the binding and kinetic energies of Hartree–Fock orbitals from PySCF 2.15.1. Those are in def2-TZVP. The level with the largest share (95%) of the orbital that ωB97X-D3(BJ)'s ion lacks is moved to ωB97M-V's vertical ionisation energy, as is any that lies above that, and the others keep Hartree–Fock's energies, which are often too deep. The rates depend strongly on those levels, so they're rougher than the peak. It's the total over all the ions that a collision gives, but leaves out excitation followed by autoionisation. Orbitals of like energies are listed together. Atoms beyond Ne have that basis uncontracted, and SBKJC core potentials, after Huo and Kim (Chem. Phys. Lett. 319, 576). Ionisation from those cores is left out.", "on_G₀W₀'s_levels": "The same sum, on ωB97X-D3(BJ)'s orbitals in that basis, with their binding energies from PySCF's G₀W₀ (density-fitted, by analytic continuation), and with no level moved. Each estimates a band of the photoelectron spectrum, without spin–orbit coupling, though beyond about 20 eV a real band often breaks up into satellites. Levels that DFT puts deeper than 40 eV only keep DFT's energies, and are marked so. A level's make-up is Löwdin's, in the free atoms' orbitals.", "dipole_and_polarisability": "ωB97M-V without its VV10 term, in PySCF, with all electrons in x2c-TZVPPall and diffuse functions. The polarisability is the electronic part alone, from the dipole in small static fields."}, "checks_against_measurements": ["On 13 measured peak cross sections of main-group molecules (etchants, CO2 and halides of Si, Ga, Ge and Sn), BEB on Hartree–Fock's levels is off by a mean of 1.54 Å² (20.6%), and it misses the limits that were set beforehand (20% in values, 50% in their differences, and 85% of those with the right sign). Its mean signed error is -9.8%, and its largest is 3.71 Å². Its differences between related molecules are 38% off, and 10 of the 11 that are clearly not zero have the right sign. On those 13, BEB on G₀W₀'s levels is off by 22.7%, and misses the limits too. On 7 more (alcohols, oxides of nitrogen and C2H2), which are too few to judge, the two are off by 12.5% and 20.6%, or 16.1% and 19.5% with a rough value for SiMe4.", "The rates, and the cross sections away from the peak, aren't checked.", "On 240 measured photoelectron bands up to 20 eV, of 50 small closed-shell molecules with no metal (matched in order), G₀W₀ is off by a mean of 0.24 eV (1.6%) and at most 1.0 eV, which passes the limit of 3% that was set beforehand. On 58 measured first bands of closed shells, many with heavy atoms, G₀W₀ is off by a mean of 0.15 eV (1.3%) and at most 0.5 eV, which passes the limit of 3% that was set beforehand. Radicals' aren't checked.", "On 16 measured polarisabilities (of hydrides, halides, three metallocenes and OsO4), ωB97M-V is off by a mean of 0.31 Å³ (3.6%), which passes the limit of 6% that was set beforehand, as do its trends. It had no case like this one, so this counts as unchecked."], "vertical_ionisation_energy_eV": {"ωB97M-V": 10.04, "PBE0-D3(BJ)": 9.69, "r²SCAN-D4": 9.45, "B2GP-PLYP-D3(BJ)": 10.0, "CCSD(T)": 10.23}, "Hartree–Fock_orbitals_[binding_eV,kinetic_eV,electrons]": [[11.0, 23.7, 2, "moved to the ionisation energy"], [11.5, 24.0, 2], [12.0, 23.1, 4], [12.3, 22.4, 4], [13.2, 20.3, 2], [13.6, 22.3, 4], [14.1, 28.4, 4], [15.7, 19.0, 2], [15.8, 27.7, 2], [16.4, 26.3, 4], [17.1, 24.1, 4], [17.7, 21.6, 2], [21.1, 21.9, 2], [26.8, 33.6, 4], [28.7, 14.9, 6], [29.5, 22.1, 2], [306.6, 435.9, 6]], "BEB_cross_section_Å²": {"12 eV": 0.363, "15 eV": 2.75, "20 eV": 8.18, "30 eV": 15.9, "50 eV": 22.1, "70 eV": 23.2, "100 eV": 22.2, "200 eV": 17.2, "500 eV": 9.86, "1000 eV": 5.91}, "its_peak": {"eV": 70, "Å²": 23.2}, "BEB_rate_coefficient_for_Maxwellian_electrons_m³_per_s": {"kT = 2 eV": {"value": 4e-16, "with_the_methods'_highest_and_lowest_ionisation_energies": [3.8e-16, 4.6e-16]}, "kT = 3 eV": {"value": 3.8e-15, "with_the_methods'_highest_and_lowest_ionisation_energies": [3.7e-15, 4.1e-15]}, "kT = 5 eV": {"value": 2.8e-14, "with_the_methods'_highest_and_lowest_ionisation_energies": [2.8e-14, 2.9e-14]}, "kT = 10 eV": {"value": 1.6e-13, "with_the_methods'_highest_and_lowest_ionisation_energies": [1.6e-13, 1.6e-13]}}, "on_G₀W₀'s_levels": {"G₀W₀_levels_[binding_eV,kinetic_eV,electrons,make-up]": [[10.4, 24.1, 2, "49% Cl 3p, 31% P 3p"], [10.9, 24.3, 2, "100% Cl 3p"], [11.3, 23.3, 4, "98% Cl 3p"], [11.6, 22.5, 4, "98% Cl 3p"], [12.4, 20.4, 2, "57% Cl 3p"], [12.8, 22.2, 4, "84% Cl 3p"], [13.3, 29.2, 4, "58% C 2p"], [14.7, 19.0, 2, "59% Cl 3p"], [14.9, 28.4, 2, "59% C 2p, 38% H 1s"], [15.4, 26.7, 4, "60% C 2p, 35% H 1s"], [16.1, 24.3, 4, "58% C 2p, 28% H 1s"], [16.5, 21.5, 2, "50% C 2p, 24% H 1s"], [19.1, 22.9, 2, "34% C 2p, 25% P 3s"], [23.7, 34.5, 4, "52% C 2s, 35% H 1s"], [24.2, 14.6, 6, "84% Cl 3s"], [25.6, 22.7, 2, "37% C 2s, 24% P 3s"], [280.6, 435.5, 6, "99% C 1s", "DFT's"]], "BEB_cross_section_Å²": {"12 eV": 0.634, "15 eV": 3.74, "20 eV": 10.0, "30 eV": 18.6, "50 eV": 25.1, "70 eV": 25.9, "100 eV": 24.7, "200 eV": 18.9, "500 eV": 10.7, "1000 eV": 6.41}, "its_peak": {"eV": 68, "Å²": 26.0}, "BEB_rate_coefficient_for_Maxwellian_electrons_m³_per_s": {"kT = 2 eV": 5.3e-16, "kT = 3 eV": 4.9e-15, "kT = 5 eV": 3.5e-14, "kT = 10 eV": 1.8e-13}, "agreement": "Its first level, at 10.39 eV, is 3% above ωB97M-V's vertical ionisation energy. Its peak is 12% above that on Hartree–Fock's levels, and its rate at kT = 3 eV is 29% above theirs."}, "in_ωB97M-V": {"dipole_moment_D": 7.46, "mean_polarisability_Å³": 18.9}, "atoms_in_ωB97X-D3(BJ)_Å": "Al 0.000 0.000 0.000; Cl 1.407 0.633 -1.452; Cl -1.682 -1.052 -0.743; Cl -0.385 1.365 1.574; C 0.226 -2.486 2.442; P 1.196 -1.720 1.122; C 1.685 -3.056 0.005; C 2.716 -1.113 1.890; H 0.794 -3.280 2.948; H -0.058 -1.711 3.168; H -0.694 -2.905 2.007; H 0.782 -3.482 -0.454; H 2.314 -2.637 -0.794; H 2.238 -3.843 0.539; H 3.356 -0.674 1.111; H 2.458 -0.323 2.611; H 3.257 -1.922 2.404", "run_times": ["ωB97X-D3(BJ) relaxations of a neutral species, with its vibrations, and its single points in four functionals and with spin–orbit coupling, and its ions at that structure, its Hartree–Fock orbitals and its dipole in small fields, in PySCF (17 atoms): 963 s on 8 vCPUs (AMD EPYC).", "ωB97X-D3(BJ) single points of a neutral and its cation, with the neutral's Hartree–Fock orbitals and G0W0 levels, in PySCF (17 atoms): 107 s on 8 vCPUs (AMD EPYC)."]}